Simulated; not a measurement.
{"formula": "ZnIn2O4", "space_group": "Fd-3m", "property": "refractive index and optical absorption", "method": {"name": "r²SCAN by independent particles, moved to HSE06's gap, without excitons, local fields, phonons or spin–orbit coupling", "program": "dft", "known_error": "In our tests on 54 crystals with direct gaps over 1.2 eV, it missed the refractive index measured below the gap by 3% on average, while Abbe numbers were about a quarter too high, and absorption near the edge was often only half the measured."}, "notes": ["The onsets share the error of HSE06's gap. In our tests on 31 oxides and halides of Zn, Cd, Ga, In, Ge, Sn or Sb, HSE06's gap was nearly always narrower than the measured one, by 0.55 eV on average.", "The remaining notes are on the crystal's structure and ground state.", "The gap of an oxide of Zn, Cd, In or tetravalent Sn in r²SCAN is often half the real one."], "caution": "The crystal's structure or ground state is in some doubt; see the notes after the results.", "structure": {"origin_choice": 2, "cell": {"a": 8.925}, "sites": [["Zn", "8a", 0.125, 0.125, 0.125], ["In", "16d", 0.5, 0.5, 0.5], ["O", "32e", 0.256, 0.256, 0.256]], "relaxed_in": "r²SCAN", "starting_structure": "a calculated one from the Materials Project"}, "values": {"refractive_index_at_long_wavelengths": 1.97, "electronic_permittivity": 3.86, "refractive_index_at_589_nm": 2.02, "abbe_number": 21, "onset_of_direct_absorption_at_1_per_μm_eV": 3.42, "onset_above_band_gap_eV": 0.47, "onset_of_direct_absorption_at_10_per_μm_eV": 3.97, "direct_absorption_at_589_nm_per_μm": 0, "efficiency_of_an_ideal_solar_cell_0.5_μm_thick_by_direct_absorption_percent": 1.9}, "ground_state": {"method": "r²SCAN", "program": "dft", "energy_above_hull_meV_per_atom": 33, "magnetic_order": "none"}, "notes_on_the_results": {"notes": ["Every transition is moved up by 1.03 eV, which makes the least direct gap 2.97 eV, as in HSE06. That is also its band gap, to within 0.02 eV.", "The transition across r²SCAN's least direct gap, at Γ, is forbidden or nearly so: its Kane energy 2|p|²/m is under 0.01 eV. The first transition at that point whose mean Kane energy is 1 eV or more lies 0.47 eV higher.", "Direct absorption that is under 1 per μm, but can still matter in a thick piece, begins at the least direct gap of 2.97 eV.", "Up to 10 eV, the mean ε₂, smoothed, has peaks of 3.0 at 7.3 eV, 3.5 at 8.7 eV and 3.7 at 9.4 eV.", "Sunlight (AM1.5G) offers 2.1 mA/cm² above the band gap of 2.95 eV, of which a film 500 nm thick on a mirror, with no reflection at its front, absorbs 0.8. With only the radiative loss of a perfect absorber with that gap, a film's efficiency would be 1.9%.", "The remaining notes are on the crystal's structure and ground state.", "Learned potentials relaxed some other structures of this formula and put them higher, and DFT didn't calculate them, so one may still be lower."]}, "run_times": {"this_property": ["HSE06 single point (14 atoms, 4×4×4 k-mesh): 12 s on 16 vCPUs (AMD EPYC).", "r²SCAN single point with independent-particle optics, 2 runs (14 atoms, 5×5×5 k-mesh): 8 s (1 k-point for the optics, 20 empty bands) and 79 s (40 empty bands) on 4 vCPUs (Intel Xeon).", "Together these used 9.0 vCPU-minutes."]}}